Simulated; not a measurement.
{"formula": "RhGa3", "space_group": "P4_2/mnm", "property": "relaxed structure and ground state", "method": {"name": "r²SCAN+D4", "program": "dft", "in_general": "The crystal is relaxed with density functional theory in a plane-wave PAW code, using r²SCAN+D4, with spin. That is r²SCAN, a meta-GGA functional, with the D4 correction for dispersion forces. DFT starts from a learned potential's guess (PET-MAD or PET-OMat) where that lies near the starting structure, and from the starting structure too where the guess goes far. A few collinear magnetic orders are tried wherever a moment survives, and the relaxation keeps the starting symmetry unless such an order lowers it. All this is at 0 K, for perfectly ordered crystals, without zero-point energy, spin–orbit coupling or a Hubbard U. D4 adds an attraction between pairs of atoms, whose strength goes by their elements, their numbers of neighbours and their estimated charges, and a term for triples. For many elements the pairs' strength can change abruptly with the number of neighbours, which put steps of up to 40 meV per atom in the energies of their measured crystals as we scaled the cells. Such steps turned up with Be, Na, Mg, K, Ca, Cr, Mn, Fe, Co, Ni, Rb, Sr, Tc, Ru, Pd, In, Sn, Cs, Ba, Eu, Re, Os, Tl and Pb, though seldom with some of them. Smaller ones, of up to about 7 meV per atom, also turned up with some of the other elements, most often Mo and W."}, "structure": {"cell": {"a": 6.465, "c": 6.52}, "sites": [["Rh", "4f", 0.1587, 0.1587, 0], ["Ga", "4c", 0, 0.5, 0], ["Ga", "8j", 0.3578, 0.3578, 0.2463]], "relaxed_in": "r²SCAN+D4", "starting_structure": "a calculated one from the Materials Project", "before_relaxation": {"space_group": "P4_2/mnm", "cell": {"a": 6.484, "c": 6.594}, "sites": [["Rh", "4f", 0.1601, 0.1601, 0], ["Ga", "4c", 0, 0.5, 0], ["Ga", "8j", 0.3571, 0.3571, 0.2493]]}}, "values": {"volume_Å3_per_atom": 17.03, "density_g_per_cm3": 7.61, "formation_energy_eV_per_atom": -0.43, "band_gap_eV": 0.0, "magnetic_order": "none"}, "notes_on_the_results": {"notes": ["Relaxed RhGa₃: space group P4_2/mnm, 16 atoms in the primitive cell, 17.03 Å³ per atom, 7.61 g/cm³", "Neighbours: Rh has 8 Ga (4 at 2.43 and 4 at 2.56 Å) and 1 Rh at 2.90 Å. Ga1 has 2 Rh at 2.43 Å (180° apart) and 8 Ga (4 at 2.96 and 4 at 2.99 Å). Ga2 has 3 Rh (1 at 2.43 and 2 at 2.56 Å) and 5 Ga (1 at 2.60, 2 at 2.96 and 2 at 2.99 Å).", "Formation energy: −0.430 eV per atom, from fcc Rh (space group Fm-3m) and α-Ga (space group Cmce).", "Magnetism: no moments survive from a start with parallel spins.", "Band gap (r²SCAN+D4): none, as the valence and conduction bands overlap, by at least 0.52 eV. The density of states at the Fermi level, averaged over about 0.1 eV, is 0.14 per eV per atom."]}, "run_times": {"this_calculation": ["r²SCAN+D4 single point, 4 runs (16 atoms): from 10 s (36 k-points, spin-polarised) to 20 s (128 k-points, spin-polarised, light settings) on 4 vCPUs (AMD EPYC), summing to 59 s.", "r²SCAN+D4 relaxation (16 atoms, 128 k-points, 9 steps): 50 s on 16 vCPUs (AMD EPYC).", "r²SCAN+D4 single point with band energies, 2 runs (16 atoms, 180 k-points): 19 s (bands at 271 k-points) and 24 s (bands at 98 k-points) on 16 vCPUs (AMD EPYC).", "r²SCAN+D4 single point with band energies, 2 runs (16 atoms, 180 k-points): 12 s (bands at 10 k-points) and 12 s (bands at 7 k-points) on 4 vCPUs (AMD EPYC).", "Together these used 30 vCPU-minutes."]}}